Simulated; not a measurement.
{"formula": "Li", "space_group": "Im-3m", "property": "sound speeds, the Debye temperature, and rough estimates of the thermal conductivity", "method": {"name": "Christoffel's equation for sound, starting from the crystal as relaxed in LAK", "program": "VASP 6.6.1", "in_general": "The elastic constants, from strained cells in the ground state's own method, give the speeds and the Debye temperature. Cahill's model gives the conductivity of a glass, and Slack's formula a rough one for the crystal, with no scattering calculated and the anharmonicity guessed from Poisson's ratio. In our test on 51 measured crystals, with r²SCAN's elastic constants, Slack's was typically off by a factor of 2.6, either way. The ground state's own program gives the stresses. Our own scripts fit the elastic constants to them, and apply the published formulas.", "as_run": ["VASP left the PAW compensation charge out of the functional (LNOAUGXC), except in each run's rough start in PBEsol."]}, "caution": "Some of these results are doubtful; see the notes after them.", "structure": {"cell": {"a": 3.471}, "sites": [["Li", "2a", 0, 0, 0]], "relaxed_in": "LAK", "starting_structure": "a measured one from the Crystallography Open Database"}, "values": {"longitudinal_sound_speed_of_a_polycrystal_in_km/s": null, "shear_sound_speed_of_a_polycrystal_in_km/s": null, "Debye_mean_of_the_sound_speeds_in_km/s": null, "highest_sound_speed_in_any_direction_in_km/s": null, "lowest_sound_speed_in_any_direction_in_km/s": null, "acoustic_impedance_of_a_polycrystal_in_MRayl": null, "Debye_temperature_from_the_elastic_constants_in_K": null, "least_lattice_thermal_conductivity_at_300_K_by_Cahill's_model_in_W/(m_K)": null, "lattice_thermal_conductivity_at_300_K_by_Slack's_formula_in_W/(m_K)": null}, "notes_on_the_results": {"notes": ["Sound, from the elastic constants by VASP's LAK: there are no speeds to give.", "Elastic constants in GPa (atoms relaxed under strains of about 2%): C₁₁ = 12.9, C₁₂ = 12.1, C₄₄ = 11.5.", "Hill's mean would give a bulk modulus of 12.4 GPa and a shear modulus of 4.0 GPa. Those may be far off, and don't count as results, since a strain in the proportions ε₁ = ε₂ = −0.5, ε₃ = 1 costs too little to tell whether the crystal is mechanically stable.", "VASP left the PAW compensation charge out of the functional (LNOAUGXC), except in each run's rough start in PBEsol. The crystal was first relaxed again with that setting, which made its volume 1.7% larger. This calculation doesn't test the error that LNOAUGXC itself brings.", "Each strained cell's stress is from a further run on its relaxed atoms, which was restarted until that stress changed by under 0.004 GPa."]}, "run_times": {"this_calculation": ["VASP, LAK single point for the elastic constants, 3 runs (1 atom): from 20 s (6×6×6 k-mesh, light settings) to 11 min (27×27×27 k-mesh, restarted until its stress was steady) on 4 vCPUs, summing to 19 min.", "The learned potential PET-OMat, finite-difference Hessian to precondition DFT's relaxation for the elastic constants, 5 runs (1 atom): 2 to 17 s each on 4 vCPUs, summing to 43 s.", "VASP, LAK relaxation for the elastic constants, 3 runs (1 atom, 3 steps): from 60 s (13×13×13 k-mesh) to 3.1 min (18×18×18 k-mesh) on 4 vCPUs, summing to 6.3 min.", "VASP, LAK relaxation in a fixed cell for the elastic constants, 2 runs (1 atom, 27×27×27 k-mesh, 1 step): 5.0 to 6.0 min each on 4 vCPUs.", "Together these used 2.5 vCPU-hours."]}}